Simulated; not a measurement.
{"formula": "YbMgNiH4", "space_group": "P2_13", "property": "band gap", "method": {"name": "HSE06, without phonons or spin–orbit coupling, but for the values that name the coupling", "program": "dft", "known_error": "In our tests on two compounds of divalent ytterbium, HSE06's gap without spin–orbit coupling was 0.3 and 0.85 eV narrower than the measured one."}, "notes": ["HSE06's band edges were sought on its k-mesh, at points where the ground state's bands lie at or near their edges, and where its own levels pointed to a narrower gap. So a place that symmetry doesn't fix is usually taken from those bands, and is only rough.", "The change that spin–orbit coupling makes to the gap is from HSE06 made self-consistent with it.", "HSE06 puts ytterbium's filled 4f levels too high, so a gap that starts from them is too narrow, and far too narrow with the coupling.", "Coordinates of k are in the reciprocal axes of the conventional cell.", "The remaining notes are on the crystal's structure and ground state.", "r²SCAN binds trivalent Yb too weakly, by about 0.6 eV for each Yb atom beyond its usual error, and divalent YbCl₂ by 0.4, in our tests against measurement.", "r²SCAN puts ytterbium's filled 4f states too high, so the real gap may be much wider than r²SCAN's."], "values": {"band_gap_eV": 2.3, "gap_type": "indirect", "valence_top_at": "M", "conduction_bottom_at": "near k = (0.44, 0, 0)", "least_direct_gap_eV": 2.49, "least_direct_gap_at": "near k = (0.44, 0, 0)", "band_gap_with_spin_orbit_eV": 1.86, "least_direct_gap_with_spin_orbit_eV": 1.91}, "structure": {"cell": {"a": 6.608}, "sites": [["Yb", "4a", 0.3501, 0.3501, 0.3501], ["Mg", "4a", 0.6585, 0.6585, 0.6585], ["Ni", "4a", 0.0444, 0.0444, 0.0444], ["H", "4a", 0.9069, 0.9069, 0.9069], ["H", "12b", 0.0604, 0.5584, 0.2408]], "relaxed_in": "r²SCAN", "starting_structure": "a calculated one from the Materials Project"}, "ground_state": {"method": "r²SCAN", "program": "dft", "energy_above_hull_meV_per_atom": 24, "band_gap_eV": 0.72, "band_gap_with_spin_orbit_eV": 0.38, "magnetic_order": "none"}, "run_times": {"this_property": ["HSE06 single point with band energies, 2 runs (28 atoms, bands at 3 k-points): 67 s (3×3×3 k-mesh) and 2.4 min (54 k-points) on 16 vCPUs (AMD EPYC).", "HSE06+SOC single point with band energies (28 atoms, 3×3×3 k-mesh, bands at 3 k-points): 8.3 min on 16 vCPUs (AMD EPYC).", "Together these used 3.1 vCPU-hours."]}}